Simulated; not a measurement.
{"formula": "TaFeB", "space_group": "P-62m", "property": "thermal expansion", "method": {"name": "the quasi-harmonic approximation to first order (Grüneisen's relation), by finite displacements in r²SCAN", "program": "The DFT code for the forces and stresses, with our own scripts for the phonons and their sums", "known_error": "In our test of r²SCAN on 24 metals, mostly elements, the mean coefficient near 300 K was typically 10% from the measured one, and nine in ten were within 27%, while along an axis r²SCAN and PBEsol differed by up to 7 × 10⁻⁶/K in seven metals, and by 17 in a layered one."}, "notes": ["The phonons are frozen waves at 6 special wavevectors, in supercells of up to 36 atoms, with the crystal pulled and pushed by up to 0.8%.", "The modes and the stiffness are kept as at 0 K, so above 300 K a real crystal's coefficient usually rises further than these do.", "The full quasi-harmonic approximation, which lets the crystal soften as it swells and here, as a simplification, takes each frequency as a straight line in the strain, is no surer than the first order.", "The listed modes are at the volume of 0 K, and their Grüneisen parameters are for pressure from all sides. A single mode's is less sure than a group's, above all at a low frequency.", "In a metal the axes are much less sure than their mean.", "Left out are defects, melting and other changes of phase, and any anharmonicity beyond the modes' shift with strain.", "The spins are held in their order of 0 K at every temperature, so the change of volume as that order is lost, as in Invar, is left out too, as is their heat capacity.", "Heat's excitation of an ion's low-lying d or f levels isn't calculated, so where such levels are unequally filled the axes can be far off.", "In our test of r²SCAN on magnetic metals, the mean coefficient was 1% too high for Fe, 18% too high for Co, 19% too low for Ni (against values from memory), and 2.4 times the measured one for Cr, which is near its Néel point.", "A mean coefficient is over the directions, and at one temperature unless a range is named. The bulk moduli are Reuss's bound. Those at 0 and 300 K are the static lattice's at those temperatures' volumes, so they have only the softening that comes from swelling. The modes are grouped by frequency, and their Grüneisen parameters are weighted by heat capacity. Those, the thermal pressures and any compliances are at the volume of 0 K with zero-point motion, and the mean coefficient is the thermal pressure over three times the modulus there.", "Wavevectors q are in the reciprocal axes of the conventional cell.", "The values leave out spin–orbit coupling.", "The remaining notes are on the crystal's structure and ground state.", "r²SCAN puts the magnetic metals Cr, Fe and Co too low in energy beside many of their compounds, so one that has been made can seem unstable, most of all where that element is among its competing phases.", "r²SCAN can give a metal moments that are too large, or that the real one lacks, and can choose the wrong order."], "caution": "The crystal's structure or ground state is in some doubt; see the notes after the results.", "values": {"mean_linear_expansion_at_300_K_1e-6_per_K": 5.9, "expansion_by_axis_at_300_K_1e-6_per_K": {"a": 5.9, "b": 5.9, "c": 5.9}, "thermal_pressure_by_axis_at_300_K_MPa_per_K": {"a": 4.5, "b": 4.5, "c": 4.7}, "compliances_at_0_K_per_TPa": {"S11 + S12": 2.2, "S13": -0.84, "S33": 2.84}, "mean_linear_expansion_by_temperature_1e-6_per_K": {"100 K": 2.5, "200 K": 4.7, "300 K": 5.9, "400 K": 6.5, "500 K": 6.8, "700 K": 7.0, "1000 K": 7.2, "1300 K": 7.2}, "mean_linear_expansion_from_300_to_1000_K_1e-6_per_K": 6.9, "fully_quasi_harmonic_expansion_at_300_K_1e-6_per_K": 6.0, "mean_gruneisen_parameter_at_300_K": 1.48, "mean_frequency_by_third_of_the_modes_cm-1": {"lowest": 147, "middle": 263, "highest": 541}, "gruneisen_parameter_by_third_of_the_modes": {"lowest": 1.4, "middle": 1.5, "highest": 1.7}, "part_of_mean_expansion_by_third_of_the_modes_1e-6_per_K": {"lowest": 2.1, "middle": 2.2, "highest": 1.6}, "thermal_pressure_at_300_K_MPa_per_K": 4.6, "zero_point_swelling_percent_of_volume": 0.53, "volume_at_300_K_Å3_per_atom": 11.06, "density_at_300_K_g_per_cm3": 12.39, "static_bulk_modulus_GPa": 264, "bulk_modulus_at_0_K_GPa": 258, "bulk_modulus_at_300_K_GPa": 255, "heat_capacity_at_constant_pressure_at_300_K_J_per_K_mol_atoms": 20.5, "specific_heat_at_300_K_J_per_g_K": 0.249, "electrons_part_of_heat_capacity_J_per_K_mol_atoms": 0.3, "calculated_wavevectors": [{"at": "q = (1/4, 0, 0)", "percent_of_zone": 12.5, "modes_as_cm-1_and_gruneisen_parameter": [[60, 1.2], [65, 1.4], [92, 2.0], [141, 1.6], [145, 1.3], [148, 1.4], [149, 1.4], [175, 1.54], [182, 1.67], [208, 1.23], [218, 1.76], [226, 1.58], [240, 1.56], [249, 1.53], [260, 1.63], [299, 1.7], [305, 1.8], [343, 1.63], [500, 1.79], [516, 1.73], [519, 1.8], [523, 1.65], [530, 1.74], [530, 1.7], [538, 1.7], [541, 1.64], [547, 1.67]]}, {"at": "q = (1/4, 1/4, 0)", "percent_of_zone": 12.5, "modes_as_cm-1_and_gruneisen_parameter": [[97, 1.3], [103, 1.4], [132, 1.3], [133, 1.3], [133, 1.5], [137, 1.6], [148, 1.7], [175, 1.68], [180, 1.66], [208, 1.17], [218, 1.8], [224, 1.6], [239, 1.73], [248, 1.41], [257, 1.59], [301, 1.78], [307, 1.64], [338, 1.6], [505, 1.76], [514, 1.81], [517, 1.7], [521, 1.69], [524, 1.71], [530, 1.75], [539, 1.66], [540, 1.69], [547, 1.64]]}, {"at": "q = (1/4, 0, 1/4)", "percent_of_zone": 25.0, "modes_as_cm-1_and_gruneisen_parameter": [[98, 1.0], [113, 1.4], [148, 1.4], [149, 1.4], [153, 1.5], [158, 1.5], [162, 1.5], [167, 1.4], [173, 1.57], [209, 1.55], [221, 1.36], [234, 1.24], [246, 1.52], [248, 1.57], [259, 1.6], [306, 1.81], [308, 1.69], [339, 1.59], [516, 1.82], [519, 1.77], [528, 1.72], [535, 1.74], [538, 1.67], [540, 1.73], [551, 1.7], [573, 1.53], [583, 1.53]]}, {"at": "q = (1/4, 1/4, 1/4)", "percent_of_zone": 25.0, "modes_as_cm-1_and_gruneisen_parameter": [[116, 0.9], [125, 1.4], [138, 1.3], [141, 1.3], [146, 1.2], [148, 1.4], [170, 1.55], [173, 1.63], [173, 1.53], [209, 1.52], [221, 1.4], [236, 1.47], [246, 1.61], [252, 1.45], [254, 1.59], [303, 1.82], [312, 1.66], [337, 1.57], [516, 1.82], [522, 1.75], [526, 1.7], [530, 1.73], [536, 1.73], [538, 1.72], [552, 1.72], [577, 1.52], [581, 1.54]]}, {"at": "q = (1/4, 0, 1/2)", "percent_of_zone": 12.5, "modes_as_cm-1_and_gruneisen_parameter": [[139, 0.7], [142, 1.2], [147, 1.3], [151, 1.2], [157, 1.4], [158, 1.4], [177, 1.38], [180, 1.4], [200, 1.54], [202, 1.17], [217, 1.17], [251, 1.42], [251, 1.58], [255, 1.21], [260, 1.62], [310, 1.78], [315, 1.69], [334, 1.54], [516, 1.85], [523, 1.74], [529, 1.73], [530, 1.76], [533, 1.7], [534, 1.77], [573, 1.61], [622, 1.46], [629, 1.38]]}, {"at": "q = (1/4, 1/4, 1/2)", "percent_of_zone": 12.5, "modes_as_cm-1_and_gruneisen_parameter": [[135, 0.6], [140, 1.1], [149, 0.8], [149, 1.5], [156, 1.2], [157, 1.5], [179, 1.45], [183, 1.44], [191, 1.46], [202, 1.1], [218, 1.01], [249, 1.57], [252, 1.36], [256, 1.57], [256, 1.49], [308, 1.78], [318, 1.72], [331, 1.52], [521, 1.82], [524, 1.82], [528, 1.77], [528, 1.73], [532, 1.73], [533, 1.72], [570, 1.65], [625, 1.44], [628, 1.4]]}]}, "structure": {"cell": {"a": 6.01, "c": 3.157}, "sites": [["Ta", "3f", 0.4093, 0, 0], ["Fe", "3g", 0.7569, 0, 0.5], ["B", "1a", 0, 0, 0], ["B", "2d", "1/3", "2/3", 0.5]], "relaxed_in": "r²SCAN", "starting_structure": "a calculated one from the Materials Project"}, "ground_state": {"method": "r²SCAN", "program": "dft", "energy_above_hull_meV_per_atom": 32, "magnetic_order": "ferrimagnetic"}, "notes_on_the_results": {"notes": ["As a check, a set that samples the zone more coarsely (2 special wavevectors, in supercells of up to 54 atoms) gives a mean coefficient of 5.9 × 10⁻⁶/K and a mean Grüneisen parameter of 1.50, both at 300 K. Along an axis the two sets' coefficients differ by up to 0.2 × 10⁻⁶/K. Both sets were chosen by the learned potential PET-OMat, which gives 4.4 × 10⁻⁶/K for the mean coefficient at 300 K, on a structure that the potential relaxed and DFT didn't.", "In the coarser set of wavevectors, the Grüneisen parameters of the groups of modes differ by up to 0.03, and their mean frequencies by up to 1%.", "No mode at these wavevectors has a negative Grüneisen parameter.", "In DFT the crystal has no imaginary mode at the wavevectors that were calculated for these numbers, near the volume that zero-point motion gives it. The electrons are smeared by 0.25 eV, which can hide an instability that comes from states near the Fermi level. The crystal is stable throughout the zone in the learned potential PET-OMat, on a structure that the potential relaxed and DFT didn't.", "A separate calculation of its harmonic spectrum, by frozen waves, found no imaginary mode at its own wavevectors.", "The remaining notes are on the crystal's structure and ground state.", "Learned potentials relaxed some other structures of this formula and put them higher, and DFT didn't calculate them, so one may still be lower.", "A non-collinear magnetic order, of which none was calculated, is likely to be lower.", "In its magnetic order, a distortion shifts atoms by up to 0.01 Å, which is averaged out in the structure that is given."]}, "run_times": {"this_property": ["The learned potential PET-OMat, relaxation, and quasi-harmonic phonons in supercells (9-atom unit cell): 81 s on 4 vCPUs (Intel Xeon).", "r²SCAN single point, 344 runs (spin-polarised): from 20 s (9 atoms, 648 k-points) to 11 min (36 atoms, 90 k-points) on 16 vCPUs (Intel Xeon), summing to 21 h.", "Together these used 339 vCPU-hours."]}}